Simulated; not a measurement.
{"formula": "Rb2CO3", "space_group": "P2_1/c", "property": "relaxed structure and ground state", "method": {"name": "PBE", "program": "dft", "in_general": "The crystal is relaxed with density functional theory in a plane-wave PAW code, using PBE, a GGA functional, with spin. DFT starts from a learned potential's guess (PET-MAD or PET-OMat) where that lies near the starting structure, and from the starting structure too where the guess goes far. A few collinear magnetic orders are tried wherever a moment survives, and the relaxation keeps the starting symmetry unless such an order lowers it. All this is at 0 K, for perfectly ordered crystals, without zero-point energy, spin–orbit coupling, a Hubbard U or long-range dispersion forces."}, "structure": {"cell": {"a": 5.968, "b": 10.159, "c": 7.702, "beta": 95.41}, "sites": [["Rb", "4e", 0.2434, 0.2229, 0.4787], ["Rb", "4e", 0.2577, 0.5819, 0.3217], ["C", "4e", 0.2484, 0.5841, 0.7372], ["O", "4e", 0.0715, 0.6393, 0.7919], ["O", "4e", 0.242, 0.0393, 0.1895], ["O", "4e", 0.4319, 0.6521, 0.7261]], "relaxed_in": "PBE", "starting_structure": "a measured one from the Crystallography Open Database", "before_relaxation": {"space_group": "P2_1/c", "cell": {"a": 5.875, "b": 10.129, "c": 7.307, "beta": 97.29}, "sites": [["Rb", "4e", 0.2386, 0.2344, 0.4765], ["Rb", "4e", 0.2568, 0.5824, 0.2965], ["C", "4e", 0.2623, 0.5824, 0.7557], ["O", "4e", 0.1015, 0.6343, 0.8344], ["O", "4e", 0.2449, 0.0373, 0.1994], ["O", "4e", 0.4406, 0.6501, 0.7333]]}}, "values": {"volume_Å3_per_atom": 19.37, "density_g_per_cm3": 3.3, "formation_energy_eV_per_atom": -1.743, "band_gap_eV": 3.24, "least_direct_gap_eV": 3.24, "magnetic_order": "none"}, "measured": ["Measured at an unlisted temperature: a = 5.875 Å, b = 10.129 Å, c = 7.307 Å and β = 97.29° (Chemistry - A European Journal 11, 1119, 2005; COD 1536449). The relaxed volume is 7.8% larger. In the measured cell, the relaxed fractional coordinates put the farthest atom 0.34 Å from its measured place. One Rb atom's nearest Rb in the measured crystal lies at 3.65 Å, and in the relaxed one those two lie 3.88 Å apart. Either the calculation or the measurement may be at fault, since published coordinates are often much less sure than the cell."], "notes_on_the_results": {"notes": ["Relaxed Rb₂CO₃: space group P2_1/c, 24 atoms in the primitive cell, 19.37 Å³ per atom, 3.30 g/cm³", "Neighbours: Rb1 has 6 O at 2.83 to 3.02 Å [RbO₆ octahedron, angles 79 to 113°]. Rb2 has 8 O at 3.01 to 3.27 Å and 1 C at 3.21 Å [3 more C at 3.45 to 3.46 Å]. C has 3 O (2 at 1.30 and 1 at 1.31 Å) and 1 Rb at 3.21 Å. O1 has 1 C at 1.30 Å and 4 Rb at 2.83 to 3.06 Å. O2 has 1 C at 1.31 Å and 5 Rb at 2.90 to 3.10 Å. O3 has 1 C at 1.30 Å and 5 Rb at 2.90 to 3.27 Å. The shortest Rb–Rb distance is 3.78 Å.", "DFT ends in this structure both from the starting structure and from a learned potential's guess.", "Formation energy: −1.743 eV per atom, from bcc Rb (space group Im-3m), graphite (space group P6_3/mmc) and O₂ molecules.", "Magnetism: no moments survive from a start with parallel spins.", "Band gap (PBE): 3.24 eV, direct, at Γ."]}, "run_times": {"this_calculation": ["PBE single point, 3 runs (24 atoms): from 10 s (24 k-points, spin-polarised) to 24 s (80 k-points) on 4 vCPUs, summing to 44 s.", "PBE relaxation (24 atoms, 24 k-points, 8 steps): 9 s on 16 vCPUs (Intel Xeon).", "PBE relaxation (24 atoms, 20 k-points, 6 steps): 22 s on 4 vCPUs (Intel Xeon).", "PBE single point with band energies (24 atoms, 24 k-points, bands at 75 k-points): 8 s on 16 vCPUs (AMD EPYC).", "PBE single point with band energies (24 atoms, 24 k-points, bands at 5 k-points): 10 s on 4 vCPUs (Intel Xeon).", "Together these used 9.6 vCPU-minutes."]}}